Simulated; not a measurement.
{"formula": "La3PN5", "space_group": "I4/mcm", "property": "magnetic ground state among collinear orders", "method": {"name": "r²SCAN", "program": "dft", "known_error": "On metals with no moment on V to Ni or in an f shell in our tests, it told rightly whether a magnet has a net moment or is an antiferromagnet in 4 of 7, gave moments to 7 of 18 that have no magnetic order, and made weak magnets' moments several times too large. Its competing phases and elements may have used one too. Put on one zero, their energies agreed within 0.13 meV per atom in nine of ten, but about one magnetic run in fifty ended in another state."}, "notes": ["The moments are spins alone, and a site's is that within a sphere whose radius is about 0.4 of its atom's shortest bond.", "A label such as N1 counts that element's sites, in the structure's order.", "r²SCAN can give a metal moments that are too large, or that the real one lacks, and can choose the wrong order."], "caution": "Some of these results are doubtful; see the notes after them.", "values": {"magnetic_order": "ferromagnetic", "kind_of_order_is_decided_in_this_method": true, "net_moment_μB_per_formula_unit": 0.98, "magnetisation_T": 0.088, "site_moments_μB": {"N1": 0.37, "N2": 0.11}, "spin_polarisation_at_fermi_level_percent": -82, "list_of_orders": [{"order": "parallel spins", "energy_meV_per_magnetic_atom": 0}, {"order": "spins opposed in none of the N1–N1 pairs at 4.86 Å and half at 5.50 Å", "energy_meV_per_magnetic_atom": 10.5}, {"order": "spins opposed in none of the N1–N1 pairs at 4.86 Å and all at 5.50 Å", "energy_meV_per_magnetic_atom": 19.7}, {"order": "spins opposed in half of the N1–N1 pairs at 4.86 Å and none at 5.50 Å (0.2 μB on N)", "energy_meV_per_magnetic_atom": 28}]}, "structure": {"cell": {"a": 6.878, "c": 10.992}, "sites": [["La", "4a", 0, 0, 0.25], ["La", "8h", 0.1819, 0.6819, 0], ["P", "4b", 0, 0.5, 0.25], ["N", "4c", 0, 0, 0], ["N", "16l", 0.1324, 0.6324, 0.3434]], "relaxed_in": "r²SCAN", "starting_structure": "a calculated one from the Open Quantum Materials Database"}, "ground_state": {"method": "r²SCAN", "program": "dft", "energy_above_hull_meV_per_atom": 0}, "notes_on_the_results": {"notes": ["By their coarse meshes of k-points, the list's energies can be several meV off.", "The polarisation is averaged over about 0.1 eV, and is negative since it favours the minority spin.", "This is the lowest state found from nine collinear starts. The list's distances and energies, per magnetic atom, are from rougher runs with fewer k-points, on the structure relaxed from parallel spins. With the two compared states relaxed and with the full k-points, the best other state of short period (spins opposed in none of the pairs at 4.86 Å and all at 5.50 Å) lies 18.9 meV per magnetic atom higher. An order that turns over less often, as with two layers up and two down, or unevenly, as with one spin in four, lies closer to parallel spins, at +10.4 meV per magnetic atom with the full k-points, but isn't counted as the best other state. The list leaves out further states, from +28 up. The atoms that count as magnetic here are 1/5 of the N.", "It isn't a half-metal: the majority spin has a gap of 2.13 eV, but the Fermi level lies 0.06 eV below it."]}}